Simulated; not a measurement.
{"formula": "LiBaScCl6", "space_group": "P-31c", "property": "Bader charges", "method": {"name": "r²SCAN+rVV10, with Bader's analysis of the density", "program": "our DFT code", "known_error": "In our tests on over 100 crystals, our DFT code's and VASP's mean charges of an element differed by 0.01 e in the median, and by about 0.3 e at most, in perchlorates, where our DFT code's match a calculation with all the electrons."}, "notes": ["A Bader charge is not an oxidation state: in a salt it's usually smaller, and in an alloy it also counts how the atoms share the space.", "Our own script averages the atoms' charges, and gives any maximum of the density on a bond between two like atoms of a non-metal or metalloid to those atoms.", "The remaining notes are on the crystal's structure and ground state.", "The gap of a halide in r²SCAN+rVV10 is typically 25 to 35% too narrow, by our tests."], "structure": {"cell": {"a": 6.558, "c": 13.091}, "sites": [["Li", "2c", "1/3", "2/3", 0.25], ["Ba", "2b", 0, 0, 0], ["Sc", "2d", "2/3", "1/3", 0.25], ["Cl", "12i", 0.0062, 0.3768, 0.6402]], "relaxed_in": "r²SCAN+rVV10", "starting_structure": "a calculated one from the Alexandria database"}, "values": {"mean_charges_e": {"Li": 0.91, "Ba": 1.66, "Sc": 2.03, "Cl": -0.77}, "mean_basin_volumes_Å3": {"Li": 3.6, "Ba": 27.9, "Sc": 9.6, "Cl": 33.3}}, "ground_state": {"method": "r²SCAN+rVV10", "program": "our DFT code", "energy_above_hull_meV_per_atom": 33, "magnetic_order": "none"}, "run_times": {"this_property": ["Our DFT code, r²SCAN+rVV10 single point with Bader charges (18 atoms, 108 k-points): 14 s on 16 vCPUs (Intel Xeon)."]}}